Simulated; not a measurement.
{"formula": "Li3MnSiO4(CO3)", "space_group": "P2_1/m", "property": "orbital make-up of the electronic states", "method": {"name": "r²SCAN+U (U = 1.7 eV on Mn), with Löwdin's projections of the states", "program": "our DFT code", "known_error": "In our tests on eleven compounds of Cr to Ni, VASP's U, which acts on other orbitals than our DFT code's, gave the d states 1 to 9 points more of the valence edge, in one made the lowest empty state another band's, and moved the d states' centre up by up to 0.4 eV and the anion's p down by up to 0.6 in the five where those were compared, while another choice of orbitals often changes a share by 10 to 60% of itself."}, "notes": ["Our DFT code projects the states on free atoms' orbitals, made orthogonal by Löwdin's method, and our own script averages over energy, so counts and shares are approximate.", "A shell's centre is the mean energy of the middle 80% of its filled states, over all its element's atoms, and its marks are the means around their 10% and 90% points. Its count includes its share of the bonds, so a formally empty shell has one too.", "What a shell has below the lowest energy that is counted, as in the 2s bands of N, O and F, is left out, so its count can be short.", "Energies are from the valence-band top, and states are counted down to −12 eV. A shell may have gaps between its marks, so its centre is a mean and needn't be a level. Weight in a distant band can pull a mark far out, and the centre too.", "The U lowers the filled states of the shell that it acts on and raises the empty ones, so these figures depend on its size.", "The shares of the highest filled and the lowest empty state are means over any states that are degenerate with them. Those within 0.3 eV can differ, since a flatter band nearby can outweigh that state.", "The rest of the states lies in shells that aren't named, such as most elements' outer s, or in no orbital, as between the atoms. Most metals' empty p shells aren't projected on, so their neighbours' counts and shares take in part of that weight.", "The remaining notes are on the crystal's structure and ground state.", "In our tests on oxides, the gap in r²SCAN with a U missed measured ones by 0.5 eV on average, and was about as often too wide as too narrow.", "r²SCAN+U can choose the wrong magnetic order, or give one to a crystal that really has none."], "caution": "The crystal's structure or ground state is in some doubt; see the notes after the results.", "values": {"filled_shells": {"Mn 3d": {"electrons_per_atom": 4.9, "centre_eV": -3.5, "lower_mark_eV": -6.0, "upper_mark_eV": -1.1}, "Si 3p": {"electrons_per_atom": 0.9, "centre_eV": -4.82, "lower_mark_eV": -6.1, "upper_mark_eV": -2.7}, "C 2p": {"electrons_per_atom": 1.4, "centre_eV": -6.58, "lower_mark_eV": -7.1, "upper_mark_eV": -5.4}, "O 2p": {"electrons_per_atom": 5.0, "centre_eV": -3.49, "lower_mark_eV": -7.0, "upper_mark_eV": -1.4}}, "shares_within_0.3_eV_of_the_valence_band_top_percent": {"O 2p": 62, "Mn 3d": 33, "Si 3p": 1, "the rest": 3}, "shares_within_0.3_eV_of_the_conduction_band_bottom_percent": {"Mn 3d": 55, "O 2p": 36, "Si 3p": 1, "the rest": 7}, "shares_of_the_highest_filled_state_percent": {"O 2p": 63, "Mn 3d": 33, "Si 3p": 1, "the rest": 3}, "shares_of_the_lowest_empty_state_percent": {"Mn 3d": 57, "O 2p": 33, "Si 3p": 2, "the rest": 8}}, "structure": {"cell": {"a": 4.966, "b": 6.214, "c": 8.452, "beta": 93.94}, "sites": [["Li", "2e", 0.2257, 0.25, 0.1169], ["Li", "4f", 0.2565, 0.5287, 0.7216], ["Mn", "2e", 0.8085, 0.25, 0.6691], ["Si", "2e", 0.2827, 0.25, 0.4228], ["C", "2e", 0.7139, 0.25, 0.9676], ["O", "2e", 0.1735, 0.25, 0.5986], ["O", "2e", 0.5465, 0.25, 0.8413], ["O", "2e", 0.6102, 0.25, 0.439], ["O", "2e", 0.6195, 0.25, 0.1052], ["O", "2e", 0.9649, 0.25, 0.9474], ["O", "4f", 0.166, 0.0522, 0.3094]], "relaxed_in": "r²SCAN+U (U = 1.7 eV on Mn)", "starting_structure": "a calculated one from the Materials Project"}, "ground_state": {"method": "r²SCAN+U", "program": "our DFT code", "energy_above_hull_meV_per_atom": 42, "magnetic_order": "antiferromagnetic"}, "notes_on_the_results": {"notes": ["The remaining notes are on the crystal's structure and ground state.", "The electrons with a U may settle in several states, and this is the lowest that a search found in this cell."]}, "run_times": {"this_property": ["Our DFT code, r²SCAN+U single point with density of states (52 atoms, 48 k-points, 7×7×7 k-mesh for the density of states, spin-polarised): 6.1 min on 16 vCPUs (Intel Xeon)."]}}